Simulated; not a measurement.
{"formula": "Li2Nb2OsIrGa2", "space_group": "P-4m2", "property": "electric field gradients and quadrupole couplings", "method": {"name": "r²SCAN", "program": "dft", "known_error": "These runs use's own PAW data, which differ from the ground state's."}, "notes": ["The gradients are for atoms at rest. Vzz is the tensor's principal value of largest size. A coupling is the size of eQVzz/h, for the isotope's tabulated quadrupole moment Q (Stone, IAEA, INDC(NDS)-0833, 2021). A site's number counts its element's sites in the structure's order.", "Spin–orbit coupling is left out, which can move the gradients at and beside Os and Ir. In our tests it moved some heavy elements' by next to nothing, and Bi's in Bi₂Se₃ by over half.", "We haven't compared a gradient at Os with measurement, so the known error doesn't cover it."], "caution": "Some of these results are doubtful; see the notes after them.", "structure": {"cell": {"a": 4.342, "c": 6.124}, "sites": [["Li", "1a", 0, 0, 0], ["Li", "1c", 0.5, 0.5, 0.5], ["Nb", "2g", 0, 0.5, 0.2491], ["Os", "1b", 0.5, 0.5, 0], ["Ir", "1d", 0, 0, 0.5], ["Ga", "2g", 0, 0.5, 0.7544]], "relaxed_in": "r²SCAN", "starting_structure": "a calculated one from the Open Quantum Materials Database"}, "values": {"sites": {"Li1": {"Vzz_1e21_V_per_m2": 0.03}, "Li2": {"Vzz_1e21_V_per_m2": -0.04}, "Nb": {"Vzz_1e21_V_per_m2": 0.49, "asymmetry": 0.97, "isotope": "93Nb", "quadrupole_coupling_size_MHz": 3.81, "highest_NQR_line_MHz": 0.583}, "Os": {"Vzz_1e21_V_per_m2": 4.9, "asymmetry": 0.0, "isotope": "189Os", "quadrupole_coupling_size_MHz": 102, "highest_NQR_line_MHz": 50.9}, "Ir": {"Vzz_1e21_V_per_m2": -3.61, "asymmetry": 0.0, "Vzz_axis": "along c", "isotope": "191Ir", "quadrupole_coupling_size_MHz": 71.2, "highest_NQR_line_MHz": 35.6}, "Ga": {"Vzz_1e21_V_per_m2": -1.37, "asymmetry": 0.99, "isotope": "69Ga", "quadrupole_coupling_size_MHz": 5.66, "highest_NQR_line_MHz": 3.25}}}, "ground_state": {"method": "r²SCAN", "program": "dft", "energy_above_hull_meV_per_atom": 0, "magnetic_order": "none"}, "notes_on_the_results": {"notes": ["By Löwdin's projections in the DFT code, Ir's d orbitals hold 7.98 electrons, and dxy + dx²−y² − (dxz + dyz)/2 − dz² is +0.01, with z along the axis of Vzz. These counts move charge from anions to cations, so they compare only between sites with like neighbours, and to about 0.03 electron. A positive imbalance makes Vzz more positive, but uneven p orbitals, which aren't counted, often outweigh it.", "The gradient at Ir is less sure than the known error says.", "At Li1, Li2, Nb, Os and Ga, a coarser mesh of k-points may change the gradient by up to a quarter, or by 0.04 × 10²¹ V/m² where it is small.", "At Li1 the asymmetry comes out as 0.00, and 7Li's coupling and highest NQR line as 0.031 and 0.015 MHz. Only Vzz is given as a value, and it shows only that the gradient is near zero, since in a metal so small a one may be mostly the k-mesh's noise.", "At Li2 the asymmetry comes out as 0.00, and 7Li's coupling and highest NQR line as 0.035 and 0.018 MHz. Only Vzz is given as a value, and it shows only that the gradient is near zero, since in a metal so small a one may be mostly the k-mesh's noise.", "Where the asymmetry is near 1, Vzz's sign and axis say little."]}, "run_times": {"this_property": ["r²SCAN single point with electric field gradients (8 atoms, 3,388 k-points): 2.8 min on 4 vCPUs (Intel Xeon).", "r²SCAN single point with electric field gradients on a coarser k-mesh as a check (8 atoms, 1,694 k-points): 36 s on 4 vCPUs (Intel Xeon).", "r²SCAN single point (8 atoms, 768 k-points): 28 s on 4 vCPUs (Intel Xeon).", "Together these used 16 vCPU-minutes."]}}